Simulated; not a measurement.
{"formula": "PbVO3Cl", "space_group": "Pnma", "property": "lattice thermal conductivity", "of": {"temperature_K": 600}, "method": {"name": "the phonons' Boltzmann equation with three-phonon, four-phonon and isotope scattering, and wave-like tunnelling between branches, on forces from r²SCAN+rVV10", "program": "The DFT code, phono3py 4.13 and FourPhonon 1.3, with our own scripts for the force constants", "known_error": "In our tests near 300 K, some in PBEsol, crystals that were too anharmonic for this method or had imaginary modes came out at 0.3 to 4 times the measured value."}, "notes": ["Wavevectors q are in the reciprocal axes of the conventional cell.", "The vibrations are calculated without spin–orbit coupling, which can shift them with such heavy atoms.", "The remaining notes are on the crystal's structure and ground state.", "In our tests on thirteen oxides of pentavalent V, the gap in r²SCAN was from 13% narrower than the measured one to 30% wider, and more often wider."], "caution": "Some of these results are doubtful; see the notes after them.", "structure": {"cell": {"a": 10.026, "b": 5.247, "c": 7.093}, "sites": [["Pb", "4c", 0.1743, 0.25, 0.1051], ["V", "4c", 0.0287, 0.25, 0.5684], ["O", "4c", 0.1404, 0.25, 0.7313], ["O", "8d", 0.0894, 0.0061, 0.3875], ["Cl", "4c", 0.3951, 0.25, 0.4461]], "relaxed_in": "r²SCAN+rVV10", "starting_structure": "a measured one from the Crystallography Open Database"}, "values": {"conductivity_W_per_m_K": null}, "ground_state": {"method": "r²SCAN+rVV10", "program": "dft", "energy_above_hull_meV_per_atom": 0, "magnetic_order": "none"}, "notes_on_the_results": {"notes": ["The conductivity isn't settled, since at 600 K the calculated widths of its phonons are on average 10.0% of their frequencies, and we trust this perturbation theory only up to 8%. The fitted force constants give no imaginary phonon.", "Much of the heat would pass by tunnelling between modes, which this method overestimates in a crystal of weakly bound layers, chains or molecules. The solution itself came to 1.21 W/(m K), as a mean over directions. That and the figures below may be far off, and count as no values. In our tests, crystals that were too anharmonic mostly came out at 0.4 to 0.9 times their measured conductivities, but CuI at 4 times. The force constants were fitted to the forces in 58 randomly displaced supercells, with Born charges found by perturbation theory with r²SCAN.", "By direction, the solution came to 0.53 W/(m K) along a, 2.55 along b and 0.57 along c. The lowest isn't settled, since much of it is tunnelling between modes, which this method overestimates across weakly bound layers or chains.", "The heat capacity is 2.48 MJ/(m³ K). In displacements as large as classical thermal motion's, the cubic forces are 20% of the harmonic ones. The strongest bonds set that figure, which says little of a loosely held atom. Over all the modes, most of which carry little heat, the phonons' widths are on average 10.0% of their frequencies. Four-phonon collisions make 21% of the scattering of those that carry the heat.", "Half of the heat is carried by phonons below 279 cm⁻¹, and nine tenths below 565, in a spectrum that reaches 1007 and whose widest gap runs from 764 to 965. Half is carried by free paths of over 1.4 nm, in modes that hold 4.5% of the heat capacity. Half is carried by phonons that are faster than 2.7 km/s, and half by those that live longer than 0.39 ps. These medians follow whichever modes still carry the heat, so more scattering can raise them.", "By frequency, in steps of 100 cm⁻¹ from zero, the shares of the heat are 33, 8, 19, 20, 6, 6 and 6%, with 2% above 700. By branch, counted from the lowest at each wavevector, the first 6 carry 10, 9, 3, 5, 1 and 0%, and the other 66 together 72%.", "These are the 8 modes with the largest shares of the heat on this mesh of 225 wavevectors, each with its number of equivalent wavevectors, its frequency, speed and lifetime, and their joint share: branch 2 at q = (0, 1/9, 0), ×2, 17 cm⁻¹, 2.2 km/s, 19 ps, 1.8%; branch 2 at q = (1/5, 1/9, 0), ×4, 22 cm⁻¹, 2.6 km/s, 7.8 ps, 1.8%; branch 4 at q = (1/5, 0, 0), ×2, 23 cm⁻¹, 3.2 km/s, 9.0 ps, 1.7%; branch 1 at q = (1/5, 1/9, 1/5), ×8, 25 cm⁻¹, 1.8 km/s, 4.8 ps, 1.1%; branch 1 at q = (1/5, 0, 1/5), ×4, 21 cm⁻¹, 1.8 km/s, 8.5 ps, 1.1%; branch 2 at q = (1/5, 0, 1/5), ×4, 23 cm⁻¹, 2.0 km/s, 5.6 ps, 1.0%; branch 42 at q = (1/5, 4/9, 2/5), ×8, 280 cm⁻¹, 6.0 km/s, 0.51 ps, 0.9%; branch 4 at q = (0, 0, 1/5), ×2, 33 cm⁻¹, 2.7 km/s, 4.5 ps, 0.9%. The modes nearest Γ also stand for the longer waves that the mesh misses, so their shares, and those of the lowest frequencies, depend on the mesh. The four-phonon rates are sampled at random, so the lifetime and share of a mode that is scattered mostly that way can be far off.", "It would be 21% higher without four-phonon scattering, 2% higher with one isotope of each element, and 1% lower by relaxation times, which treat every collision as resisting the flow. Tunnelling between modes gives 33% of it, or 0.40 W/(m K), which is left out of the shares of the heat above. Our own correction for the longest sound waves, which phono3py's mesh samples poorly, gives 4% of the conductivity. In grains of 100 nm, whose walls scatter every phonon, it is 1.18 W/(m K), or 98% as much. That includes 0.40 W/(m K) of tunnelling, which was calculated again with the walls' scattering added to the modes' widths. Of the heat in those grains, tunnelling aside, half is carried below 280 cm⁻¹ and nine tenths below 567, and the lowest three branches carry 19%. Tunnelling isn't calculated again for the mean values without four-phonon scattering and with one isotope of each element, but is held at 0.40 W/(m K).", "By the fitted force constants, the lowest optical mode at Γ is 18 cm⁻¹, moving the atoms mostly along b, with 70% of its kinetic energy on Pb, 11% on O and 11% on V; and the lowest mode of the waves that double the cell, at q = (1/2, 0, 0), is 13 cm⁻¹, moving the atoms mostly along b, with 68% of its kinetic energy on Pb, 12% on O and 12% on V. Under 40 cm⁻¹ the fit can be off by tens of cm⁻¹, and can hide a weak instability. A mode can be low because its atoms are heavy, so these shares needn't show which atom is held most loosely.", "At 600 K its phonons are strongly damped. Heat then also shifts their frequencies, which is left out, and can change the value by a third or more.", "A separate calculation of its harmonic spectrum, by frozen waves, found no imaginary mode at its own wavevectors."]}, "run_times": {"this_property": ["Drawing of randomly displaced supercells: 2 s on 4 vCPUs (AMD EPYC).", "r²SCAN+rVV10 single point, 62 runs: from 8 s (72 atoms, 4 k-points) to 42 s (120 atoms, 6 k-points) on 16 vCPUs (AMD EPYC), summing to 18 min.", "r²SCAN DFPT permittivity and Born charges with their ground state (24 atoms, 54 k-points, further k-points of its own for the field's response): 14 s on 16 vCPUs (AMD EPYC).", "phono3py and FourPhonon, phonon Boltzmann transport with three-phonon scattering and randomly sampled four-phonon processes, after a fit of force constants to given forces (24 atoms, 225 three-phonon q-points): 5.0 min on 16 vCPUs (AMD EPYC).", "Together these used 6.2 vCPU-hours."]}}